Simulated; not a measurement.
{"material": "amorphous Zr₅₅Al₄₅ oxide", "family": "amorphous high-κ oxides", "design": {"base": "Zr", "second": "Al", "second_percent": 45, "third": null, "third_percent": 0, "fourth": null, "fourth_percent": 0, "nitrogen": 0}, "nominal_atomic_percent": {"Al": 16.22, "O": 63.96, "Zr": 19.82}, "method": "One cell of this glass, which learned potentials quenched from the melt and DFT then relaxed. One cell's values scatter about the glass's. Springs kept the hot anions from pairing. So fast a quench leaves more disorder than a real glass has, and the composition may really crystallise or unmix. VASP then calculated the cells in r²SCAN+rVV10 at one k-point, without spin. A cell counts as relaxed if no force is over 0.15 eV/Å. A learned potential proposes how the ions follow a strain or a field, and directions in which it slides are pinned. That can leave one cell's modulus a fifth too high. The moduli are Voigt's averages, an upper bound. Neighbours are counted within 1.32 times the cation's usual distance to its three nearest anions, and their means are over the cations. The mean bond length averages each kind of bond's median. The formation energy is from the elements' crystals and molecules, whose runs had their own cutoff and k-meshes, with no correction. The electrons' responses are plain r²SCAN's. The spectrum is of independent electrons on a finer mesh, with the empty bands raised by HSE06's shift. Tauc's line is fitted where α is 30,000 to 200,000 per cm, and no gap is given where it ends well below the cells' lowest transitions. The index is at 633 nm, from ε∞ in a finite field, with that spectrum's dispersion.", "check_against_measurements": {"summary": "Against measurements on dense films and bulk glasses of oxides and oxynitrides, this method's mean error, and its root-mean-square error in a change, were: density 1% low and 5% (45 cases); Young's modulus 18% low and 21% (29 cases); index 1% high and 3% (34 cases); dielectric constant κ 3% low and 37% (76 cases); Tauc gap 13% low and 23% (31 cases, and 1 with no value). Over amorphous materials of all sorts, they were 1% high and 2% for 50 bond lengths, and 1% high and 13% for 53 coordination numbers. No formation energy or thermal conductivity was compared.", "properties": {"density": {"bar": "met", "least_change_taken_as_resolved": "12%"}, "Young's modulus": {"bar": "missed, with an error in a change of 21% (23% among films), against a bar of 11% and 64% for predicting no change", "least_change_taken_as_resolved": "26%"}, "refractive index": {"bar": "missed, with an error in a change of 4.1% among films, against a bar of 3.5% and 19% for predicting no change", "least_change_taken_as_resolved": "7%"}, "dielectric constant κ": {"bar": "missed, with an error in a change of 37% (45% among films), against a bar of 15% and 90% for predicting no change", "least_change_taken_as_resolved": "57%"}, "Tauc gap": {"bar": "missed, with an error in a change of 23%, against a bar of 9% and 39% for predicting no change", "least_change_taken_as_resolved": "26%"}, "mean bond length": {"bar": "missed, with an error in a change of 2.7% among films, against a bar of 2% and 22% for predicting no change", "least_change_taken_as_resolved": "4%"}, "mean coordination number": {"bar": "missed, with an error in a change of 13% (15% among films), against a bar of 10% and 69% for predicting no change", "least_change_taken_as_resolved": "17%"}}}, "known_limit": "In the comparison with measurements, five of nine films with much La or Zr had a calculated κ of 1.6 to 1.8 times the measured one, though two of LaLuO₃ had a third too little. So a rise in κ that comes from adding either may not be real.", "atoms_in_the_cell": {"Al": 16, "O": 64, "Zr": 20}, "density_g_per_cm3": 4.711, "youngs_modulus_gpa": 142.122, "mean_coordination": 5.694, "mean_bond_length_angstrom": 2.009, "formation_energy_ev_per_atom": -3.468, "static_dielectric_constant": 17.404, "refractive_index": 2.015, "tauc_gap_ev": 5.186, "bulk_modulus_gpa": 142.722, "shear_modulus_gpa": 53.268, "electronic_dielectric_constant": 3.944, "hse06_gap_between_levels_at_gamma_ev": 5.276, "failures": [], "structure_from_the_learned_potential": {"cubic_cell_side_angstrom": 10.557, "positions_angstrom": {"Al": [[2.447, 9.957, 9.67], [2.132, 2.512, 1.219], [1.22, 3.545, 3.735], [8.193, 7.378, 1.95], [9.5, 3.755, 7.47], [2.045, 3.343, 8.977], [10.547, 0.007, 5.508], [1.356, 4.835, 6.615], [0.028, 8.373, 8.019], [9.941, 3.706, 0.31], [8.174, 7.659, 6.175], [3.538, 8.865, 7.141], [0.358, 7.537, 5.211], [4.287, 1.319, 10.39], [1.224, 1.5, 7.239], [7.197, 2.461, 5.452]], "O": [[0.365, 7.005, 9.153], [7.854, 7.546, 0.188], [4.441, 7.488, 7.853], [1.327, 0.563, 8.753], [7.951, 5.837, 2.827], [2.849, 2.354, 7.737], [5.463, 7.826, 1.157], [3.32, 3.16, 10.398], [0.133, 8.918, 6.279], [2.079, 6.404, 0.743], [7.144, 6.238, 5.902], [5.301, 4.072, 7.86], [9.855, 0.921, 6.854], [1.021, 9.492, 0.219], [8.459, 1.178, 9.503], [4.345, 5.899, 10.089], [0.761, 2.689, 10.183], [9.854, 5.447, 0.645], [1.594, 6.567, 6.061], [7.727, 0.435, 2.164], [3.856, 7.774, 2.946], [0.767, 3.638, 1.86], [0.611, 3.144, 7.559], [3.892, 0.258, 8.986], [2.09, 8.692, 8.231], [4.38, 5.579, 5.36], [5.835, 2.734, 1.133], [6.72, 1.428, 6.865], [9.637, 9.63, 8.817], [8.008, 1.173, 4.589], [4.188, 1.965, 5.373], [4.422, 10.299, 6.591], [0.245, 2.179, 4.24], [1.673, 0.552, 5.809], [6.69, 9.526, 8.859], [2.177, 3.99, 5.249], [7.608, 9.314, 5.993], [2.851, 0.831, 0.763], [2.631, 5.449, 3.042], [3.495, 8.617, 10.425], [5.091, 10.285, 3.552], [7.432, 8.435, 3.074], [9.154, 4.21, 9.134], [9.96, 7.762, 1.902], [8.984, 7.435, 7.716], [2.182, 5.029, 8.31], [6.987, 4.886, 0.303], [10.131, 5.094, 6.496], [5.63, 2.034, 9.378], [2.803, 2.692, 2.945], [8.625, 2.781, 1.162], [0.095, 5.05, 3.872], [5.398, 0.12, 0.686], [5.05, 4.824, 2.492], [8.197, 3.61, 6.305], [3.146, 8.672, 5.43], [6.758, 6.376, 8.678], [10.042, 10.166, 3.867], [6.104, 3.399, 4.381], [10.485, 0.738, 1.549], [9.27, 7.154, 4.901], [8.46, 3.48, 3.61], [1.17, 7.662, 3.639], [2.458, 10.021, 2.983]], "Zr": [[9.342, 1.687, 3.032], [4.156, 9.496, 1.779], [7.018, 4.119, 2.264], [10.388, 0.527, 10.047], [3.005, 6.847, 4.539], [5.9, 7.926, 9.748], [4.048, 6.281, 1.581], [8.81, 5.104, 4.814], [5.555, 5.849, 7.052], [0.589, 6.017, 2.144], [5.443, 4.099, 9.945], [8.024, 10.553, 7.733], [7.065, 10.023, 3.975], [4.7, 1.547, 7.487], [0.598, 9.426, 2.295], [4.085, 3.736, 4.213], [2.402, 6.845, 9.351], [3.412, 0.164, 4.764], [7.104, 1.283, 0.486], [8.815, 6.281, 9.48]]}}, "structure_relaxed_by_dft": {"cubic_cell_side_angstrom": 10.496, "positions_angstrom": {"Al": [[2.175, 9.665, 9.902], [1.868, 2.244, 1.26], [1.14, 3.378, 3.79], [8.251, 7.273, 1.899], [9.483, 3.625, 7.391], [2.038, 3.277, 8.979], [0.052, 0.291, 5.278], [1.36, 4.823, 6.529], [0.044, 8.386, 7.959], [9.835, 3.717, 0.271], [8.131, 7.647, 6.128], [3.644, 9.124, 7.522], [0.392, 7.618, 5.188], [4.087, 1.042, 10.093], [1.305, 1.422, 7.289], [7.303, 2.545, 5.102]], "O": [[0.283, 6.907, 9.116], [7.876, 7.529, 0.171], [4.563, 7.609, 7.966], [1.297, 0.482, 8.797], [7.963, 5.765, 2.808], [2.933, 2.157, 7.905], [5.216, 7.905, 0.862], [3.225, 2.953, 10.413], [0.163, 9.023, 6.207], [1.967, 5.867, 0.668], [7.07, 6.254, 5.852], [5.277, 4.093, 7.888], [9.806, 1.044, 6.746], [0.536, 9.412, 0.212], [8.43, 1.409, 9.242], [4.217, 5.778, 9.999], [0.715, 2.7, 10.136], [9.71, 5.422, 0.688], [1.584, 6.57, 6.03], [7.923, 0.293, 1.863], [4.117, 7.737, 3.054], [0.575, 3.54, 1.953], [0.695, 3.072, 7.543], [3.8, 9.996, 9.15], [1.983, 8.527, 8.342], [4.337, 5.55, 5.396], [5.918, 2.63, 1.1], [6.769, 1.564, 6.593], [9.54, 9.685, 8.659], [8.005, 1.112, 4.372], [4.18, 2.135, 5.241], [4.45, 0.072, 6.766], [0.176, 1.983, 4.302], [1.747, 0.607, 5.809], [6.811, 9.843, 9.033], [2.142, 3.905, 5.212], [7.514, 9.277, 5.909], [2.719, 0.579, 0.679], [2.682, 5.51, 3.12], [2.722, 8.337, 0.645], [5.157, 10.279, 3.595], [7.282, 8.291, 2.889], [9.155, 4.169, 9.046], [9.984, 7.644, 1.997], [8.977, 7.443, 7.629], [2.209, 4.931, 8.202], [6.898, 4.844, 0.209], [10.089, 5.034, 6.498], [5.426, 1.891, 9.24], [2.678, 2.647, 2.901], [8.577, 2.715, 1.067], [0.105, 4.948, 3.926], [5.274, 0.151, 0.714], [4.964, 4.772, 2.172], [8.156, 3.626, 6.204], [3.339, 8.713, 5.721], [6.821, 6.469, 8.556], [9.993, 10.059, 3.723], [6.05, 3.479, 4.162], [0.363, 0.972, 1.577], [9.254, 7.152, 4.869], [8.399, 3.391, 3.618], [1.29, 7.669, 3.655], [2.508, 10.002, 3.152]], "Zr": [[9.317, 1.668, 2.811], [4.111, 9.476, 1.858], [6.994, 4.083, 2.178], [10.22, 0.63, 9.983], [3.119, 7.008, 4.636], [6.094, 8.083, 9.621], [3.874, 6.338, 1.522], [8.761, 5.117, 4.801], [5.517, 5.917, 7.092], [0.591, 5.887, 2.195], [5.245, 3.975, 10.055], [8.053, 0.157, 7.543], [7.111, 9.878, 3.858], [4.863, 2.037, 7.178], [0.725, 9.334, 2.27], [3.996, 3.849, 4.0], [2.285, 6.641, 9.313], [3.522, 0.188, 4.881], [7.009, 1.146, 0.265], [8.786, 6.204, 9.367]]}}, "run_times": ["melt and quench on the learned potential PET-MAD-S 1.6 (with VASP's single points, to correct its pressure), 6 runs (97 to 100 atoms): 2,886 to 7,172 s each on 4 vCPUs (AMD EPYC, Intel Xeon).", "r²SCAN+rVV10 relaxation in VASP, 6 runs (97 to 100 atoms): 201 to 781 s each on 16 vCPUs (AMD EPYC, Intel Xeon).", "r²SCAN response to a field in VASP, 4 runs (97 to 100 atoms): 798 to 1,561 s each on 16 vCPUs (AMD EPYC, Intel Xeon).", "r²SCAN+rVV10 force constants in VASP, 4 runs (97 to 100 atoms): 382 to 713 s each on 16 vCPUs (AMD EPYC, Intel Xeon).", "r²SCAN+rVV10 elastic constants in VASP, 6 runs (97 to 100 atoms): 683 to 1,065 s each on 16 vCPUs (AMD EPYC, Intel Xeon).", "HSE06 levels in VASP, 4 runs (97 to 100 atoms): 135 to 319 s each on 16 vCPUs (AMD EPYC, Intel Xeon).", "r²SCAN optical spectrum in VASP, 4 runs (97 to 100 atoms): 647 to 980 s each on 16 vCPUs (AMD EPYC)."]}